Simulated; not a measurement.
{"formula": "NaSn2Cl5", "space_group": "Pnnm", "property": "relaxed structure and formation energy", "method": {"name": "r²SCAN+rVV10", "program": "dft"}, "notes": ["A learned potential took the relaxation's first steps, and DFT finished it. No distortion of lower symmetry was looked for, except any that an order of spins or orbitals brings, so the crystal may be unstable against one.", "The values with spin–orbit coupling rest on a further run, with no atom moved. All the others leave it out.", "The hull is built from a list of measured and predicted phases of these elements, in the same method. Most of those were relaxed by a learned potential and then loosely by DFT, which in a few left the potential's cell as it was.", "A label such as Sn1 counts that element's sites, in the structure's order.", "The formation energy is relative to bcc Na, grey Sn and Cl₂ molecules.", "The gap of a halide in r²SCAN+rVV10 is typically 25 to 35% too narrow, by our tests."], "caution": "Some of these results are doubtful; see the notes after them.", "structure": {"cell": {"a": 8.155, "b": 11.834, "c": 8.649}, "sites": [["Na", "4e", 0, 0, 0.2484], ["Sn", "4g", 0.0387, 0.3262, 0], ["Sn", "4g", 0.4598, 0.8289, 0], ["Cl", "4f", 0, 0.5, 0.2955], ["Cl", "4g", 0.1625, 0.8996, 0], ["Cl", "4g", 0.3099, 0.439, 0], ["Cl", "8h", 0.1726, 0.2067, 0.2187]], "relaxed_in": "r²SCAN+rVV10", "before_relaxation": {"source": "a calculated one from the Materials Project", "space_group": "Pnnm", "cell": {"a": 8.355, "b": 11.97, "c": 8.736}, "sites": [["Na", "4e", 0, 0, 0.2476], ["Sn", "4g", 0.0481, 0.3265, 0], ["Sn", "4g", 0.4526, 0.8317, 0], ["Cl", "4f", 0, 0.5, 0.2978], ["Cl", "4g", 0.1633, 0.9003, 0], ["Cl", "4g", 0.3144, 0.4353, 0], ["Cl", "8h", 0.1699, 0.2065, 0.2173]]}}, "values": {"formation_energy_eV_per_atom": -1.456, "energy_above_hull_meV_per_atom": 0, "cohesive_energy_eV_per_atom": 3.28, "band_gap_eV": 3.23, "gap_is_direct": true, "least_direct_gap_eV": 3.23, "density_g_per_cm3": 3.48, "volume_Å3_per_atom": 26.08, "magnetic_order": "none", "formation_energy_with_spin_orbit_eV_per_atom": -1.448, "band_gap_with_spin_orbit_eV": 3.19, "least_direct_gap_with_spin_orbit_eV": 3.19, "dimensions_of_bonding": 3, "is_polar": false, "nearest_neighbours_Å": {"Sn–Cl": 2.56, "Na–Cl": 2.77}, "neighbours": {"Na": "6 Cl (2 at 2.77, 2 at 2.79 and 2 at 2.83 Å) [NaCl₆ octahedron, angles 76 to 103°]", "Sn1": "6 Cl (3 at 2.58 to 2.60 and 3 at 3.14 to 3.30 Å) [SnCl₃ trigonal pyramid; 3 more Cl at 3.87 to 3.98 Å]", "Sn2": "5 Cl (1 at 2.56, 2 at 2.71 and 2 at 3.03 Å) [2 more Cl at 3.57 Å]", "Cl1": "4 Sn (2 at 2.71 and 2 at 3.30 Å, the nearest two 98° apart)", "Cl2": "2 Sn at 2.56 and 3.14 Å and 2 Na at 2.79 Å", "Cl3": "1 Sn at 2.58 Å and 2 Na at 2.77 Å", "Cl4": "2 Sn at 2.60 and 3.03 Å and 1 Na at 2.83 Å"}, "lowest_mixture_of_other_formulas": [{"formula": "SnCl2", "space_group": "Pnma", "share_of_atoms": 0.75, "formation_energy_eV_per_atom": -1.218, "structure_is_from": "the Materials Project"}, {"formula": "NaCl", "space_group": "Fm-3m", "share_of_atoms": 0.25, "formation_energy_eV_per_atom": -2.147, "structure_is_from": "the Materials Project"}], "energy_above_that_mixture_meV_per_atom": -5}, "notes_on_the_results": {"notes": ["Through its 6 Cl, Na shares edges with 2 Na and 2 Sn, and corners with 6 Sn. Through its 6 Cl, Sn1 shares edges with 2 Na and 3 Sn, and corners with 2 Na and 3 Sn (Sn–Cl–Sn 103 to 170°). Through its 5 Cl, Sn2 shares edges with 3 Sn, and corners with 4 Na and 3 Sn (Sn–Cl–Sn 103 to 170°).", "Learned potentials relaxed some other structures of this formula and put them higher, and DFT didn't calculate them, so one may still be lower. The nearest is in space group I4/mcm, and is estimated to lie about 55 meV per atom higher.", "The relaxed crystal is itself among the listed phases, one from the Materials Project, and the Materials Project or the COD lists a sample in its space group.", "No moments survive from a start with parallel spins.", "The band gap is direct, at Γ."], "on_the_method": {"known_error": "On compounds with a large volume per atom in our tests, it missed measured formation enthalpies by 0.06 eV per atom and volumes by 1.7% on average. Its competing phases and elements may have used any of our builds. Put on one zero, their energies agreed within 0.13 meV per atom in nine of ten, but about one magnetic run in fifty ended in another state."}}, "run_times": {"relaxation_and_ground_state": ["The learned potential PET-MAD, first guess at the structure, which DFT may not use (32 atoms): 12 s on 4 vCPUs (AMD EPYC).", "r²SCAN+rVV10 single point, 2 runs (32 atoms): 15 s (72 k-points) and 19 s (18 k-points, spin-polarised) on 16 vCPUs (AMD EPYC).", "r²SCAN+rVV10 single point (32 atoms, 8 k-points): 19 s on 4 vCPUs (AMD EPYC).", "r²SCAN+rVV10 relaxation (32 atoms, 18 k-points, 7 steps): 19 s on 16 vCPUs (AMD EPYC).", "r²SCAN+rVV10 single point with band energies, 2 runs (32 atoms, 18 k-points): 11 s (bands at 4 k-points) and 28 s (bands at 47 k-points) on 16 vCPUs (AMD EPYC).", "r²SCAN+rVV10+SOC single point with band energies (32 atoms, 8 k-points, bands at 12 k-points): 33 s on 16 vCPUs (AMD EPYC).", "Together these used 35 vCPU-minutes."]}}